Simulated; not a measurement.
{"material": "Al₀.₀₆₂₅Ga₀.₉₃₇₅N/In₀.₁₈₇₅Al₀.₈₁₂₅N on GaN(0001)", "family": "junctions of wurtzite nitrides and oxides", "design": {"substrate": "GaN", "face": "0001", "first": "Al0.0625Ga0.9375N", "second": "In0.1875Al0.8125N"}, "junction": "Al₀.₀₆₂₅Ga₀.₉₃₇₅N/In₀.₁₈₇₅Al₀.₈₁₂₅N on GaN(0001)", "substrate": "GaN", "face": "0001", "method": "VASP 6.6.1, with our DFT code for larger cells. Each layer is strained to the substrate's lattice and relaxed in r²SCAN+rVV10. Its band edges are HSE06's, plus the shift that spin–orbit coupling gives the valence edge in r²SCAN. A superlattice of the two, relaxed in r²SCAN, lines them up. An alloy's conduction edge is the centre of its lowest unfolded valley. For the second layer, our DFT code then relaxed the small cell and several random ones of 256 atoms in r²SCAN+rVV10, under the same strain, and calculated their levels in HSE06. The random cells' mean edges take the place of the small cell's. They are lined up with that cell by the mean potential at their atoms. The two programs' energies are matched at the small cell's highest filled and lowest empty levels, and our DFT code's unfolded weights are scaled to match VASP's in the small cell. The superlattice, the spin–orbit shift and the structures that are shown are the small cell's.", "check_against_measurements": {"summary": "Against ten measured wurtzite junctions, all with GaN or ZnO as one side, changes in the barrier for holes were worse than predicting none. That comes from ScAlN on GaN, which missed a second-hand value (Jin et al., 2020, as quoted by Lonergan et al., 2026) by 0.79 eV. Our DFT code gives the same barrier within 0.01, and the cause is unchecked. Scandium was left out of these rules after that was seen. The other nine missed by 0.07 on average, where their measured barriers average only 0.11 and none is over 0.25, so they miss the bar too. Of four barriers for electrons, two came out at about half the measured value, and one at over twice it. Larger barriers are unchecked, and the gaps weren't scored.", "properties": {"barrier for electrons": {"bar": "missed, with only four measured junctions against the six needed, which were 0.18 eV off on barriers that average 0.33", "least_change_taken_as_resolved": "0.35 eV"}, "barrier for holes": {"bar": "missed, with an error in a change of 0.25 eV, or 0.09 without one junction with scandium, where predicting no change has 0.17 and the bar is half of that", "least_change_taken_as_resolved": "0.35 eV"}}, "failed": {"barrier for holes, counting one junction with scandium, which was then left out of the family": "an error in a change of 0.25 eV, against a bar of 0.09 and 0.17 for predicting no change"}}, "limits": "The atoms are at rest and the interfaces abrupt. Each layer is taken as coherent and uniform, whether or not it could be grown so. This method's gaps are mostly too small, by up to about 0.3 eV in cubic III–V compounds, 0.5 in cubic II–VI ones and 0.9 in ZnO, so it can close a narrow gap that is really open. On this polar face the layers' polarisation gives them fields. The barriers are the steps at the interfaces, without those. In the second layer, the small cell lines indium up in a chain, which tends to lift and split its top valence levels. That is why the edges are from larger cells. The splitting and the structures that are shown, the superlattice's too, have the chain, and aren't the random alloy's. The random cells' standard errors are only from the scatter between them, and their edges aren't known to have converged with their size. In the second layer, the highest level of some random cells is a tail state with little of Γ's weight, and their band itself lies lower. The alloy of the first layer has only its small cell. An alloy's small cell can split its top valence bands without any strain, which lifts its valence edge. The small cell also mixes the valleys, so the conduction edge can lie 0.3 eV or more above the cell's lowest level, and is then uncertain by about 0.1. The line-up is the mean over two cuts of the alloy's cell, of which the first is shown. The check against measurements was made without the larger cells, so it doesn't test that step.", "definition": "A barrier is the step in energy that a carrier meets in passing from the first layer into the second, as the mean of the superlattice's two interfaces. For electrons it is the second layer's conduction edge less the first's, and for holes the first layer's valence edge less the second's.", "barriers_eV": {"HSE06": {"electrons": 0.231, "holes": 0.325}, "HSE06 with spin–orbit coupling": {"electrons": 0.231, "holes": 0.33}}, "alignment_as_calculated": "of type I, with both carriers in the first layer, though its smaller barrier is near enough to zero for the method's error to change the type", "fields_along_0001_in_the_superlattices_layers_MV_per_cm": [-1.5, 2.1], "first_layer": {"material": "Al0.0625Ga0.9375N", "cell": "one special quasirandom structure of 32 atoms", "unstrained_a_by_Vegards_law_A": 3.177, "mean_strain_in_plane_percent": 0.16, "strain_along_growth_axis_percent": -0.05, "mean_tensile_stress_in_plane_GPa": 0.8, "mean_bond_lengths_A": {"Al–N": 1.897, "Ga–N": 1.948}, "band_gap_eV": {"HSE06": 3.349, "HSE06 with spin–orbit coupling": 3.346}, "HSE06_valleys_above_conduction_edge_eV": {"Γ": [0.0], "U": [2.1, 2.1, 2.1], "K": [2.98], "M": [3.01, 3.01, 3.01]}, "r2SCAN_splitting_of_top_two_valence_bands_by_strain_and_the_cells_low_symmetry_eV": 0.004, "structure_before_relaxing": {"cell_A": [[6.364, 0.0, 0.0], [-3.182, 5.511, 0.0], [0.0, 0.0, 10.326]], "symbols": ["Al", "N", "Ga", "N", "Ga", "N", "Ga", "N", "Ga", "N", "Ga", "N", "Ga", "N", "Ga", "N", "Ga", "N", "Ga", "N", "Ga", "N", "Ga", "N", "Ga", "N", "Ga", "N", "Ga", "N", "Ga", "N"], "positions_A": [[0.0, 1.837, 1.291], [0.0, 1.837, 3.227], [1.591, 0.919, 3.872], [1.591, 0.919, 0.645], [0.0, 1.837, 6.454], [0.0, 1.837, 8.39], [1.591, 0.919, 9.035], [1.591, 0.919, 5.809], [-1.591, 4.593, 1.291], [-1.591, 4.593, 3.227], [0.0, 3.674, 3.872], [0.0, 3.674, 0.645], [-1.591, 4.593, 6.454], [-1.591, 4.593, 8.39], [0.0, 3.674, 9.035], [0.0, 3.674, 5.809], [3.182, 1.837, 1.291], [3.182, 1.837, 3.227], [4.773, 0.919, 3.872], [4.773, 0.919, 0.645], [3.182, 1.837, 6.454], [3.182, 1.837, 8.39], [4.773, 0.919, 9.035], [4.773, 0.919, 5.809], [1.591, 4.593, 1.291], [1.591, 4.593, 3.227], [3.182, 3.674, 3.872], [3.182, 3.674, 0.645], [1.591, 4.593, 6.454], [1.591, 4.593, 8.39], [3.182, 3.674, 9.035], [3.182, 3.674, 5.809]]}, "structure_after_relaxing": {"cell_A": [[6.364, 0.0, 0.0], [-3.182, 5.511, 0.0], [0.0, 0.0, 10.33]], "symbols": ["Al", "N", "Ga", "N", "Ga", "N", "Ga", "N", "Ga", "N", "Ga", "N", "Ga", "N", "Ga", "N", "Ga", "N", "Ga", "N", "Ga", "N", "Ga", "N", "Ga", "N", "Ga", "N", "Ga", "N", "Ga", "N"], "positions_A": [[-0.0, 1.837, 1.282], [-0.0, 1.837, 3.179], [1.585, 0.922, 3.859], [1.556, 0.939, 0.671], [0.0, 1.837, 6.452], [-0.0, 1.837, 8.399], [1.588, 0.92, 9.043], [1.589, 0.92, 5.811], [-1.59, 4.594, 1.284], [-1.591, 4.593, 3.234], [-0.0, 3.667, 3.859], [0.0, 3.634, 0.671], [-1.589, 4.594, 6.45], [-1.588, 4.594, 8.404], [-0.0, 3.671, 9.043], [-0.0, 3.672, 5.811], [3.182, 1.836, 1.284], [3.182, 1.837, 3.234], [4.779, 0.922, 3.859], [4.808, 0.939, 0.671], [3.182, 1.835, 6.45], [3.182, 1.834, 8.404], [4.776, 0.92, 9.043], [4.775, 0.92, 5.811], [1.59, 4.594, 1.284], [1.591, 4.593, 3.234], [3.182, 3.674, 3.868], [3.182, 3.674, 0.65], [1.589, 4.594, 6.45], [1.588, 4.594, 8.404], [3.182, 3.674, 9.033], [3.182, 3.674, 5.82]]}}, "second_layer": {"material": "In0.1875Al0.8125N", "cell": "one special quasirandom structure of 32 atoms, and 12 random cells of 256 for its edges", "unstrained_a_by_Vegards_law_A": 3.184, "mean_strain_in_plane_percent": -0.06, "strain_along_growth_axis_percent": 0.4, "mean_tensile_stress_in_plane_GPa": 0.3, "mean_bond_lengths_A": {"Al–N": 1.908, "In–N": 2.101}, "band_gap_eV": {"HSE06": 3.904, "HSE06 with spin–orbit coupling": 3.908}, "standard_errors_of_the_random_cells_mean_eV": {"valence_edge": 0.02, "conduction_edge": 0.005, "gap": 0.024}, "small_cells_HSE06_valleys_above_its_own_conduction_edge_eV": {"Γ": [0.0], "U": [1.66, 1.71, 1.66], "K": [2.11], "M": [2.46, 2.54, 2.46]}, "small_cells_r2SCAN_splitting_of_top_two_valence_bands_by_strain_and_its_low_symmetry_eV": 0.318, "small_cells_own_highest_level_above_the_valence_edge_eV": 0.244, "structure_before_relaxing": {"cell_A": [[6.364, 0.0, 0.0], [-3.182, 5.511, 0.0], [0.0, 0.0, 10.224]], "symbols": ["In", "N", "Al", "N", "Al", "N", "Al", "N", "Al", "N", "Al", "N", "Al", "N", "Al", "N", "In", "N", "Al", "N", "Al", "N", "Al", "N", "Al", "N", "In", "N", "Al", "N", "Al", "N"], "positions_A": [[0.0, 1.837, 1.278], [0.0, 1.837, 3.195], [1.591, 0.919, 3.834], [1.591, 0.919, 0.639], [0.0, 1.837, 6.39], [0.0, 1.837, 8.307], [1.591, 0.919, 8.946], [1.591, 0.919, 5.751], [-1.591, 4.593, 1.278], [-1.591, 4.593, 3.195], [0.0, 3.674, 3.834], [0.0, 3.674, 0.639], [-1.591, 4.593, 6.39], [-1.591, 4.593, 8.307], [0.0, 3.674, 8.946], [0.0, 3.674, 5.751], [3.182, 1.837, 1.278], [3.182, 1.837, 3.195], [4.773, 0.919, 3.834], [4.773, 0.919, 0.639], [3.182, 1.837, 6.39], [3.182, 1.837, 8.307], [4.773, 0.919, 8.946], [4.773, 0.919, 5.751], [1.591, 4.593, 1.278], [1.591, 4.593, 3.195], [3.182, 3.674, 3.834], [3.182, 3.674, 0.639], [1.591, 4.593, 6.39], [1.591, 4.593, 8.307], [3.182, 3.674, 8.946], [3.182, 3.674, 5.751]]}, "structure_after_relaxing": {"cell_A": [[6.364, 0.0, 0.0], [-3.182, 5.511, 0.0], [0.0, 0.0, 10.261]], "symbols": ["In", "N", "Al", "N", "Al", "N", "Al", "N", "Al", "N", "Al", "N", "Al", "N", "Al", "N", "In", "N", "Al", "N", "Al", "N", "Al", "N", "Al", "N", "In", "N", "Al", "N", "Al", "N"], "positions_A": [[-0.0, 1.834, 1.306], [-0.0, 1.836, 3.461], [1.603, 0.891, 3.937], [1.574, 0.777, 0.466], [-0.0, 1.843, 6.389], [-0.0, 1.852, 8.305], [1.583, 0.904, 8.876], [1.594, 0.895, 5.847], [-1.572, 4.61, 1.198], [-1.461, 4.681, 3.131], [0.0, 3.717, 3.866], [0.0, 3.8, 0.558], [-1.576, 4.587, 6.458], [-1.58, 4.581, 8.331], [0.0, 3.685, 8.922], [-0.0, 3.694, 5.791], [3.182, 1.816, 1.251], [3.182, 1.692, 3.383], [4.761, 0.891, 3.937], [4.79, 0.777, 0.466], [3.182, 1.82, 6.452], [3.182, 1.837, 8.354], [4.781, 0.904, 8.876], [4.77, 0.895, 5.847], [1.572, 4.61, 1.198], [1.461, 4.681, 3.131], [3.182, 3.719, 3.877], [3.182, 3.816, 0.589], [1.576, 4.587, 6.458], [1.58, 4.581, 8.331], [3.182, 3.694, 8.915], [3.182, 3.674, 6.004]]}}, "superlattice_before_relaxing": {"cell_A": [[6.364, 0.0, 0.0], [-3.182, 5.511, 0.0], [0.0, 0.0, 30.887]], "symbols": ["Al", "N", "Ga", "N", "Ga", "N", "Ga", "N", "Ga", "N", "Ga", "N", "Ga", "N", "Ga", "N", "Ga", "N", "Ga", "N", "Ga", "N", "Ga", "N", "Ga", "N", "Ga", "N", "Ga", "N", "Ga", "N", "Al", "N", "Ga", "N", "Ga", "N", "Ga", "N", "Ga", "N", "Ga", "N", "Ga", "N", "Ga", "N", "In", "N", "Al", "N", "Al", "N", "Al", "N", "Al", "N", "Al", "N", "Al", "N", "Al", "N", "In", "N", "Al", "N", "Al", "N", "Al", "N", "Al", "N", "In", "N", "Al", "N", "Al", "N", "In", "N", "Al", "N", "Al", "N", "Al", "N", "In", "N", "Al", "N", "Al", "N", "In", "N"], "positions_A": [[-0.0, 1.837, 1.282], [-0.0, 1.837, 3.179], [1.585, 0.922, 3.859], [1.556, 0.939, 0.671], [0.0, 1.837, 6.452], [-0.0, 1.837, 8.399], [1.588, 0.92, 9.043], [1.589, 0.92, 5.811], [-1.59, 4.594, 1.284], [-1.591, 4.593, 3.234], [-0.0, 3.667, 3.859], [-0.0, 3.634, 0.671], [-1.589, 4.594, 6.45], [-1.588, 4.594, 8.404], [-0.0, 3.671, 9.043], [-0.0, 3.672, 5.811], [3.182, 1.836, 1.284], [3.182, 1.837, 3.234], [4.779, 0.922, 3.859], [4.808, 0.939, 0.671], [3.182, 1.835, 6.45], [3.182, 1.834, 8.404], [4.776, 0.92, 9.043], [4.775, 0.92, 5.811], [1.59, 4.594, 1.284], [1.591, 4.593, 3.234], [3.182, 3.674, 3.868], [3.182, 3.674, 0.65], [1.589, 4.594, 6.45], [1.588, 4.594, 8.404], [3.182, 3.674, 9.033], [3.182, 3.674, 5.82], [-0.0, 1.837, 11.612], [-0.0, 1.837, 13.509], [1.585, 0.922, 14.189], [1.556, 0.939, 11.001], [-1.59, 4.594, 11.615], [-1.591, 4.593, 13.565], [-0.0, 3.667, 14.189], [-0.0, 3.634, 11.001], [3.182, 1.836, 11.615], [3.182, 1.837, 13.565], [4.779, 0.922, 14.189], [4.808, 0.939, 11.001], [1.59, 4.594, 11.615], [1.591, 4.593, 13.565], [3.182, 3.674, 14.199], [3.182, 3.674, 10.98], [-0.0, 1.834, 16.801], [-0.0, 1.836, 18.957], [1.603, 0.891, 19.432], [1.574, 0.777, 15.962], [0.0, 1.843, 21.884], [-0.0, 1.852, 23.8], [1.583, 0.904, 24.372], [1.594, 0.895, 21.342], [-1.572, 4.61, 16.693], [-1.461, 4.681, 18.626], [-0.0, 3.717, 19.362], [0.0, 3.8, 16.053], [-1.576, 4.587, 21.953], [-1.58, 4.581, 23.827], [0.0, 3.685, 24.418], [0.0, 3.694, 21.287], [3.182, 1.816, 16.747], [3.182, 1.692, 18.879], [4.761, 0.891, 19.432], [4.79, 0.777, 15.962], [3.182, 1.82, 21.947], [3.182, 1.837, 23.849], [4.781, 0.904, 24.372], [4.77, 0.895, 21.342], [1.572, 4.61, 16.693], [1.461, 4.681, 18.626], [3.182, 3.719, 19.373], [3.182, 3.816, 16.084], [1.576, 4.587, 21.953], [1.58, 4.581, 23.827], [3.182, 3.694, 24.411], [3.182, 3.674, 21.5], [-0.0, 1.834, 27.062], [-0.0, 1.836, 29.218], [1.603, 0.891, 29.693], [1.574, 0.777, 26.223], [-1.572, 4.61, 26.954], [-1.461, 4.681, 28.887], [-0.0, 3.717, 29.623], [0.0, 3.8, 26.314], [3.182, 1.816, 27.007], [3.182, 1.692, 29.139], [4.761, 0.891, 29.693], [4.79, 0.777, 26.223], [1.572, 4.61, 26.954], [1.461, 4.681, 28.887], [3.182, 3.719, 29.634], [3.182, 3.816, 26.345]]}, "superlattice_after_relaxing": {"cell_A": [[6.364, 0.0, 0.0], [-3.182, 5.511, 0.0], [0.0, 0.0, 30.887]], "symbols": ["Al", "N", "Ga", "N", "Ga", "N", "Ga", "N", "Ga", "N", "Ga", "N", "Ga", "N", "Ga", "N", "Ga", "N", "Ga", "N", "Ga", "N", "Ga", "N", "Ga", "N", "Ga", "N", "Ga", "N", "Ga", "N", "Al", "N", "Ga", "N", "Ga", "N", "Ga", "N", "Ga", "N", "Ga", "N", "Ga", "N", "Ga", "N", "In", "N", "Al", "N", "Al", "N", "Al", "N", "Al", "N", "Al", "N", "Al", "N", "Al", "N", "In", "N", "Al", "N", "Al", "N", "Al", "N", "Al", "N", "In", "N", "Al", "N", "Al", "N", "In", "N", "Al", "N", "Al", "N", "Al", "N", "In", "N", "Al", "N", "Al", "N", "In", "N"], "positions_A": [[0.0, 1.832, 1.244], [0.0, 1.836, 3.156], [1.579, 0.921, 3.861], [1.556, 0.908, 0.659], [-0.0, 1.831, 6.451], [-0.0, 1.833, 8.392], [1.59, 0.919, 9.027], [1.585, 0.918, 5.809], [-1.569, 4.589, 1.335], [-1.58, 4.588, 3.27], [0.0, 3.652, 3.876], [0.0, 3.646, 0.62], [-1.592, 4.591, 6.435], [-1.589, 4.596, 8.388], [-0.0, 3.671, 9.014], [-0.0, 3.663, 5.819], [3.182, 1.799, 1.305], [3.182, 1.818, 3.25], [4.785, 0.921, 3.861], [4.808, 0.908, 0.659], [3.182, 1.83, 6.435], [3.182, 1.83, 8.388], [4.774, 0.919, 9.026], [4.779, 0.918, 5.809], [1.569, 4.589, 1.335], [1.58, 4.588, 3.27], [3.182, 3.663, 3.859], [3.182, 3.669, 0.826], [1.592, 4.591, 6.435], [1.589, 4.595, 8.388], [3.182, 3.672, 9.002], [3.182, 3.668, 5.813], [-0.0, 1.846, 11.578], [0.0, 1.857, 13.473], [1.579, 0.912, 14.11], [1.558, 0.942, 10.984], [-1.591, 4.588, 11.57], [-1.594, 4.584, 13.509], [0.0, 3.689, 14.153], [-0.0, 3.635, 10.965], [3.182, 1.848, 11.59], [3.182, 1.861, 13.549], [4.785, 0.912, 14.11], [4.806, 0.942, 10.984], [1.591, 4.588, 11.57], [1.594, 4.584, 13.509], [3.182, 3.705, 14.191], [3.182, 3.675, 10.943], [0.0, 1.838, 16.846], [0.0, 1.841, 18.993], [1.603, 0.898, 19.467], [1.573, 0.776, 16.019], [-0.0, 1.847, 21.903], [0.0, 1.856, 23.806], [1.584, 0.906, 24.371], [1.593, 0.9, 21.364], [-1.569, 4.614, 16.751], [-1.458, 4.688, 18.667], [-0.0, 3.721, 19.399], [-0.0, 3.807, 16.113], [-1.577, 4.59, 21.969], [-1.58, 4.584, 23.831], [-0.0, 3.69, 24.418], [-0.0, 3.698, 21.309], [3.182, 1.814, 16.792], [3.182, 1.698, 18.917], [4.761, 0.898, 19.467], [4.791, 0.776, 16.019], [3.182, 1.825, 21.963], [3.182, 1.842, 23.853], [4.78, 0.906, 24.371], [4.771, 0.9, 21.364], [1.569, 4.614, 16.751], [1.457, 4.688, 18.667], [3.182, 3.726, 19.4], [3.182, 3.824, 16.174], [1.577, 4.59, 21.969], [1.58, 4.584, 23.831], [3.182, 3.698, 24.413], [3.182, 3.679, 21.516], [0.0, 1.837, 27.039], [0.0, 1.835, 29.177], [1.599, 0.891, 29.653], [1.575, 0.777, 26.212], [-1.572, 4.611, 26.942], [-1.46, 4.677, 28.864], [0.0, 3.71, 29.591], [-0.0, 3.804, 26.302], [3.182, 1.819, 26.991], [3.182, 1.69, 29.112], [4.765, 0.891, 29.653], [4.789, 0.777, 26.212], [1.572, 4.611, 26.942], [1.46, 4.677, 28.864], [3.182, 3.718, 29.605], [3.182, 3.82, 26.335]]}, "run_times": ["r²SCAN+rVV10 relaxation of the 32-atom cell in our DFT code (32 atoms): 11 s on 16 vCPUs (AMD EPYC).", "HSE06 levels of the 32-atom cell in our DFT code (32 atoms): 21 s on 16 vCPUs (AMD EPYC).", "r²SCAN+rVV10 relaxation of a random cell of 256 atoms in our DFT code, 12 runs (256 atoms): 112 to 418 s each on 32 vCPUs (AMD EPYC, Intel Xeon).", "HSE06 levels of a random cell of 256 atoms in our DFT code, 12 runs (256 atoms): 11 to 21 s each on one H200."]}